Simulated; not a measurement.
{"formula": "C16H14CdN6S4", "space_group": "P-1", "property": "Seebeck coefficient against doping and temperature", "of": {"carriers": "holes"}, "method": {"name": "Boltzmann equation at a constant relaxation time, on r²SCAN's bands with spin–orbit coupling and without rVV10", "program": "The DFT code and BoltzTraP2 26.3.1", "known_error": "In our only tests with gaps over 1 eV in r²SCAN, on three oxides and TiCoSb, whose gaps reach 2.2 eV, it fell short of all 14 measured coefficients, typically by a third. Our checks add no k-points between the lines that a note describes, so a value can occasionally be off by several times what they show, above all where many bands cross near an edge, as in a supercell."}, "notes": ["Each mass is that of one parabolic band with as many holes and the same conductivity or Seebeck coefficient.", "The values without an axis are for grains of all orientations side by side. In so low a symmetry the axes are the conductivity's principal ones, which are found anew at each doping and temperature.", "While one sign of carrier conducts, the coefficient depends on how the relaxation time changes with energy, and not on its length. The second set of values has scattering in proportion to the density of states, which in doped crystals missed measurements by more, nearly always falling short, and sometimes had the wrong sign.", "Doping only moves the Fermi level in the static crystal's bands, which is crude at 10²¹ per cm³. Phonon drag and polarons are left out, and whether the crystal can be so doped or so heated isn't calculated.", "The remaining notes are on the crystal's structure and ground state.", "The gap in r²SCAN+rVV10 is typically 20 to 30% too narrow, by our tests."], "caution": "Some of these results are doubtful; see the notes after them.", "values": {"net_doping_per_cm3": [1e+18, 1e+19, 1e+20, 1e+21], "seebeck_coefficient_microvolt_per_K": {"300 K": [722, 524, 327, 139], "600 K": [784, 586, 388, 190], "900 K": [811, 613, 414, 214]}, "seebeck_coefficient_with_scattering_by_density_of_states_microvolt_per_K": {"300 K": [688, 489, 293, 113], "600 K": [764, 566, 368, 174], "900 K": [804, 605, 407, 211]}, "seebeck_coefficient_by_axis_microvolt_per_K": {"best conducting": {"300 K": [737, 539, 341, 151], "600 K": [790, 591, 393, 193], "900 K": [809, 611, 412, 211]}, "second": {"300 K": [698, 499, 300, 105], "600 K": [757, 559, 360, 164], "900 K": [791, 592, 394, 196]}, "third": {"300 K": [698, 500, 304, 126], "600 K": [804, 606, 409, 222], "900 K": [854, 655, 457, 262]}}, "conductivity_over_relaxation_time_1e18_per_ohm_m_s": {"300 K": [0.0024, 0.024, 0.24, 2.0], "600 K": [0.0016, 0.016, 0.16, 1.4], "900 K": [0.0012, 0.012, 0.12, 1.1]}, "conductivity_over_relaxation_time_by_axis_1e18_per_ohm_m_s": {"best conducting": {"300 K": [0.0046, 0.046, 0.45, 4.1], "600 K": [0.0033, 0.033, 0.33, 3.0], "900 K": [0.0025, 0.025, 0.25, 2.3]}, "second": {"300 K": [0.0019, 0.019, 0.18, 1.3], "600 K": [0.001, 0.01, 0.099, 0.83], "900 K": [0.00067, 0.0067, 0.066, 0.59]}, "third": {"300 K": [0.00076, 0.0075, 0.072, 0.51], "600 K": [0.00048, 0.0048, 0.048, 0.43], "900 K": [0.00042, 0.0042, 0.042, 0.4]}}, "fermi_level_below_the_valence_band_top_eV": {"300 K": [-0.17, -0.11, -0.04, 0.03], "600 K": [-0.38, -0.26, -0.14, -0.01], "900 K": [-0.61, -0.44, -0.26, -0.07]}, "conductivity_mass_in_electron_masses": {"300 K": [12, 12, 12, 14], "600 K": [18, 18, 18, 20], "900 K": [24, 24, 24, 26]}, "seebeck_mass_in_electron_masses": {"300 K": [5.9, 5.9, 5.9, 5.5], "600 K": [4.8, 4.8, 4.7, 4.4], "900 K": [3.9, 3.9, 3.9, 3.6]}, "highest_power_factor_over_relaxation_time_1e10_W_per_m_K2_s": {"300 K": 4.0, "600 K": 5.2, "900 K": 5.1}, "doping_at_that_power_factor_per_cm3": {"300 K": 6e+20, "600 K": 1e+21, "900 K": 1e+21}, "seebeck_coefficient_at_that_power_factor_microvolt_per_K": {"300 K": 180, "600 K": 190, "900 K": 214}, "gap_of_these_bands_eV": 2.55}, "structure": {"cell": {"a": 5.803, "b": 9.196, "c": 10.673, "alpha": 105.42, "beta": 104.74, "gamma": 103.31}, "sites": [["Cd", "1a", 0, 0, 0], ["C", "2i", 0.0127, 0.4043, 0.7828], ["C", "2i", 0.046, 0.8998, 0.6955], ["C", "2i", 0.1072, 0.5047, 0.2755], ["C", "2i", 0.3649, 0.8097, 0.306], ["C", "2i", 0.3641, 0.5681, 0.3522], ["C", "2i", 0.4226, 0.7979, 0.9815], ["C", "2i", 0.4929, 0.7229, 0.3652], ["C", "2i", 0.504, 0.5239, 0.5761], ["N", "2i", 0.0418, 0.0352, 0.2264], ["N", "2i", 0.1182, 0.7444, 0.2348], ["N", "2i", 0.2712, 0.8532, 0.0089], ["H", "2i", 0.0307, 0.817, 0.197], ["H", "2i", 0, 0.3854, 0.2626], ["H", "2i", 0.2109, 0.4453, 0.843], ["H", "2i", 0.3112, 0.4982, 0.5773], ["H", "2i", 0.3075, 0.2237, 0.5765], ["H", "2i", 0.4505, 0.931, 0.3136], ["H", "2i", 0.4004, 0.3485, 0.3713], ["S", "2i", 0.1607, 0.8091, 0.5877], ["S", "2i", 0.3707, 0.2839, 0.0568]], "relaxed_in": "r²SCAN+rVV10", "starting_structure": "a measured one from the Crystallography Open Database"}, "ground_state": {"method": "r²SCAN+rVV10", "program": "dft", "energy_above_hull_meV_per_atom": 215, "magnetic_order": "none"}, "notes_on_the_results": {"notes": ["The holes are so heavy that they may hop rather than move in bands, which the calculation assumes.", "The bands have a gap of 2.55 eV, against a gap of 2.55 eV without spin–orbit coupling.", "Within 0.3 eV of their top, the valence bands have maxima at the zone-boundary point k = (0.5, 0, −0.5) (one valley), at the zone-boundary point k = (0.5, 0, −0.5) (one valley, 0.08 eV lower), at the zone-boundary point k = (0.5, 0, −0.5) (one valley, 0.11 eV lower) and at the zone-boundary point k = (0.5, −0.5, 0) (one valley, 0.24 eV lower). Here k is in the reciprocal axes of the conventional cell. Valleys with a barrier of under 15 meV between them count as one. Where two bands cross, the interpolation can make the crossing look like a valley.", "The sums count the calculated bands' states within 1.2 eV of the band edges, with BoltzTraP2's limit on the Fermi function's argument (fd._FD_XMAX) set to 60. For the second set, our script finds the mean squared velocity at each energy in bins of 0.005 meV, on up to eight randomly shifted k-meshes.", "BoltzTraP2 interpolated the bands from 170 k-points that symmetry leaves distinct, and misses further points near the edges by about 1 meV. The crystal's lattice planes lie up to 9.7 Å apart, so each k-point near a band edge was put on a line of 12 across the zone, at right angles to those planes. As a check, the sums were repeated with lines of half as many, and with a Fourier series that is smoother from one line to the next, each time with other random shifts. That changes the given tables of Seebeck coefficients and conductivities by 2% or less, with a coefficient's size taken as at least 86 μV/K and at most 500.", "The highest power factor is sought among the dopings of 10¹⁷ to 10²¹ per cm³ that give the coefficient the carriers' own sign, and leave the Fermi level within 0.5 eV of the gap. At 600 and 900 K it is still rising at one of those limits."]}, "run_times": {"this_property": ["r²SCAN single point, 2 runs (41 atoms): 8 s (24 k-points) and 17 s (84 k-points) on 16 vCPUs (AMD EPYC).", "r²SCAN single point with band energies, 3 runs (41 atoms, 24 k-points): from 11 s (bands at 30 k-points) to 19 s (bands at 67 k-points) on 16 vCPUs (AMD EPYC), summing to 48 s.", "r²SCAN+SOC single point with band energies, 2 runs (41 atoms, 24 k-points): 30 s (bands at 40 k-points) and 48 s (bands at 43 k-points) on 16 vCPUs (Intel Xeon).", "r²SCAN+SOC single point with band energies (41 atoms, 24 k-points, bands at 133 k-points): 7.0 min on 16 vCPUs (Intel Xeon).", "BoltzTraP2, band interpolation and Boltzmann transport, 3 runs (41 atoms, 12 bands): from 8 s (170 irreducible k-points) to 11 s (86 irreducible k-points) on 4 vCPUs (AMD EPYC), summing to 29 s.", "BoltzTraP2, band interpolation and search for valleys (41 atoms, 12 bands, 43 irreducible k-points): 2 s on 4 vCPUs (AMD EPYC).", "Together these used 2.6 vCPU-hours."]}}